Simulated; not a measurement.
{"formula": "TiCu2", "space_group": "Cmcm", "property": "Bader charges", "method": {"name": "r²SCAN, with Bader's analysis of the density", "program": "our DFT code", "known_error": "In our tests on over 100 crystals, our DFT code's and VASP's mean charges of an element differed by 0.01 e in the median, and by about 0.3 e at most, in perchlorates, where our DFT code's match a calculation with all the electrons."}, "notes": ["A Bader charge is not an oxidation state: in a salt it's usually smaller, and in an alloy it also counts how the atoms share the space.", "Our own script averages the atoms' charges, and gives any maximum of the density on a bond between two like atoms of a non-metal or metalloid to those atoms.", "Electrons between the atoms, as in an electride, count as an atom's unless the density has a maximum there.", "The remaining notes are on the crystal's structure and ground state.", "r²SCAN can give a metal moments that are too large, or that the real one lacks, and can choose the wrong order."], "values": {"mean_charges_e": {"Ti": 1.27, "Cu": -0.63}, "mean_basin_volumes_Å3": {"Ti": 10.5, "Cu": 14.4}}, "structure": {"cell": {"a": 7.946, "b": 4.527, "c": 4.371}, "sites": [["Ti", "4c", 0, 0.2054, 0.25], ["Cu", "8g", 0.1729, 0.6875, 0.25]], "relaxed_in": "r²SCAN", "starting_structure": "a calculated one from the Materials Project"}, "ground_state": {"method": "r²SCAN", "program": "our DFT code", "energy_above_hull_meV_per_atom": 0, "magnetic_order": "antiferromagnetic"}, "run_times": {"this_property": ["Our DFT code, r²SCAN single point with Bader charges (12 atoms, 576 k-points, spin-polarised): 32 s on 16 vCPUs (Intel Xeon)."]}}